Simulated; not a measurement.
{"formula": "SrRh6Ga12", "space_group": "R-3m", "property": "plasma frequency and Fermi velocity", "method": {"name": "r²SCAN", "program": "The DFT code and BoltzTraP2 26.3.1", "known_error": "In our tests on 28 metals, its plasma frequencies missed the measured ones by 13% in the median and were mostly too high, most of all in the magnets Fe and FeSn, at 1.7 and 2.6 times the measured."}, "notes": ["BoltzTraP2 interpolated the bands from 580 irreducible k-points. The sums over the Fermi surface are at 300 K, without spin–orbit coupling. The plasma frequency is Drude's, unscreened. All electrons are taken to have one mean free path λ, which isn't calculated. Correlations that make electrons heavier are left out."], "values": {"plasma_frequency_eV": 3.27, "rms_fermi_velocity_1e5_m_per_s": 5.04, "resistivity_times_mean_free_path_1e-16_ohm_m2": 25.7, "lowest_plasma_frequency_eV": 3.03, "highest_plasma_frequency_eV": 3.39, "resistivity_times_mean_free_path_along_best_axis_1e-16_ohm_m2": 24.6, "resistivity_times_mean_free_path_along_worst_axis_1e-16_ohm_m2": 28.3}, "structure": {"cell": {"a": 11.336, "c": 8.614}, "sites": [["Sr", "3a", 0, 0, 0], ["Rh", "18h", 0.1382, 0.8618, 0.5884], ["Ga", "18g", 0.3838, 0, 0.5], ["Ga", "18h", 0.0936, 0.9064, 0.3185]], "relaxed_in": "r²SCAN", "starting_structure": "a calculated one from the Alexandria database"}, "ground_state": {"method": "r²SCAN", "program": "dft", "energy_above_hull_meV_per_atom": 45, "magnetic_order": "none"}, "notes_on_the_results": {"notes": ["The plasma frequency is 3.39 eV in the ab plane and 3.03 along c, with a root mean square of 3.27. On their own k-mesh, these sums have 0.27 states per eV and atom at the Fermi level.", "The resistivity times λ is 24.6 × 10⁻¹⁶ Ω m² in the ab plane and 28.3 along c, with a harmonic mean of 25.7."]}, "run_times": {"this_property": ["r²SCAN single point with band energies, 7 runs (19 atoms, 175 k-points): from 20 s (bands at 200 k-points) to 1.8 min (bands at 320 k-points) on 16 vCPUs, summing to 7.3 min.", "BoltzTraP2, band interpolation and Boltzmann transport, 4 runs (19 atoms, 6 bands): from 3 s (34 irreducible k-points) to 7 s (580 irreducible k-points) on 4 vCPUs (Intel Xeon), summing to 16 s.", "Together these used 2.0 vCPU-hours."]}}